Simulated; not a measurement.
{"material": "amorphous Mg₂Sc₂O₅ on monolayer WS₂", "family": "amorphous insulators on monolayer channels", "design": {"channel": "WS2", "host": "Mg", "guest": "Sc", "share": 0.5, "nitrogen": 0}, "what": "one periodic stack of amorphous Mg₂Sc₂O₅ and monolayer WS₂, with two interfaces", "formula": "Mg28Sc28W12H8O74S24", "method": "A stack is periodic, with one perfect trigonal prismatic sheet of 12 formula units between the two faces of a film of the insulator. The film was melted and quenched alone by the learned potential PET-MAD, with every mass set to 25 u, and four hydrogens on each face, which extra anions balance (two H₂O in an oxide). Restraints kept it within 21 Å, the anions apart, and each hydrogen on an anion near its face. That potential, with D3's dispersion, laid the sheet on the film and set the stack's height. Then r²SCAN+rVV10 relaxed its atoms for up to about eight steps at Γ, and r²SCAN at one other k-point lined up the sheet and the film's middle by the potentials at their atoms. The insulator's edges are medians over 6 cells of the glass alone, which PET-MAD quenched and r²SCAN relaxed. They are from PBE0 with 1/ε∞ of exact exchange, in one snapshot of PET-MAD's zero-point and 300 K vibrations. The sheet is cut from the 2H crystal, as r²SCAN+rVV10 relaxes that. Its edges are the free sheet's in HSE06, each moved as spin–orbit coupling moves r²SCAN's. The code is our DFT code, but for the crystal, the spin–orbit shifts and the glass's ε∞, which are VASP's.", "check_against_measurements": {"summary": "This method failed its check, against 20 barriers for holes by photoemission on MoS₂ and WS₂ of one or more layers. A change of insulator was 1.31 eV off (root mean square), where 0.5 was allowed and predicting no change gives 1.28. The values were 1.0 eV off, and the worst, one each of TiO₂ and ZnO, 2.5 eV. Three changes of channel on silica were 0.95 eV off, against 0.57. Six conduction edges by internal photoemission were from 0.4 eV too low to 1.4 eV too high. These figures are from before hydrogen was tethered to the anions in the melt. The channel's gap, which the barrier for electrons subtracts, is unchecked, as are the density, the permittivity and the bonds.", "properties": {}}, "caveats": ["The barriers rest on the dipoles of the film's faces, which the potential and the assumed amount of hydrogen set, and the standard errors leave that out. The potential feels no long-range field, and nothing keeps a film unpolarised. So a stack's barriers are for the film's middle, between faces whose own can differ by 2 eV. An insulator that is grown on a sheet may meet it quite differently, and its screening of the sheet's gap isn't included.", "A stack has a gap if r²SCAN gives it over 0.3 eV at its one k-point. The others are averaged in, and the mean is unsound if they are the majority.", "By our own rule, a cell is partly crystallised if its cations' strongest Bragg peak is over half a perfect crystal's. Glassy ones have 0.15 to 0.4 of it, and some lie between.", "The hybrid's gaps of these glasses can miss those of real films by about 2 eV either way. Silica's is 9.9 eV against a measured 8.9 (Afanas'ev and Stesmans, 2000).", "The quick quench leaves defects in some films, such as molecules of water, or silicon with under four anions."], "this_stack": {"electron_barrier_ev": 2.965, "hole_barrier_ev": 0.72, "r2scan_gap_at_one_k_point_ev": 1.473}, "mean_of_all_stacks": {"electron_barrier_ev": 2.546, "hole_barrier_ev": 1.136, "percent_with_a_gap": 100.0}, "partly_crystallised": false, "strongest_bragg_peak_of_the_cations": 0.403, "closest_pair_across_without_hydrogen": {"atoms": "S–Mg", "angstrom": 2.61}, "hydrogens_on_no_anion": 0, "oxygens_with_two_or_more_hydrogens": 0, "quench_ps": 15.3, "structure_from_learned_potential": {"lattice_angstrom": [[10.97, 0.0, 0.0], [-5.485, 9.5, 0.0], [0.0, 0.0, 25.053]], "sites_fractional": [["W", 0.2006, 0.6838, 0.0698], ["S", 0.869, 0.3512, 0.0084], ["S", 0.8664, 0.3529, 0.1307], ["W", 0.3675, 0.0177, 0.0696], ["S", 0.0359, 0.6852, 0.0063], ["S", 0.0343, 0.6855, 0.1315], ["W", 0.2012, 0.1841, 0.0686], ["S", 0.8672, 0.8512, 0.0067], ["S", 0.8681, 0.8521, 0.1314], ["W", 0.3673, 0.5179, 0.0697], ["S", 0.0339, 0.1848, 0.0067], ["S", 0.0351, 0.1827, 0.1308], ["W", 0.5339, 0.8511, 0.0699], ["S", 0.2006, 0.5173, 0.0073], ["S", 0.2004, 0.5171, 0.1326], ["W", 0.5345, 0.3512, 0.0694], ["S", 0.2019, 0.0175, 0.0065], ["S", 0.2005, 0.018, 0.1314], ["W", 0.7015, 0.6857, 0.0693], ["S", 0.3685, 0.3521, 0.007], ["S", 0.367, 0.3506, 0.1313], ["W", 0.8675, 0.0178, 0.069], ["S", 0.5339, 0.6847, 0.0074], ["S", 0.5349, 0.6845, 0.132], ["W", 0.6996, 0.1836, 0.0697], ["S", 0.3675, 0.8507, 0.0076], ["S", 0.3672, 0.8516, 0.1322], ["W", 0.8699, 0.5205, 0.0684], ["S", 0.5349, 0.1853, 0.0075], ["S", 0.5337, 0.185, 0.1319], ["W", 0.0342, 0.851, 0.0689], ["S", 0.7007, 0.5183, 0.0068], ["S", 0.7042, 0.5195, 0.1304], ["W", 0.0359, 0.3512, 0.0697], ["S", 0.7, 0.0176, 0.0071], ["S", 0.7019, 0.0187, 0.1319], ["Mg", 0.2794, 0.9942, 0.5026], ["O", 0.8299, 0.744, 0.4604], ["O", 0.3095, 0.3926, 0.2991], ["Sc", 0.3255, 0.0173, 0.3754], ["O", 0.3962, 0.2062, 0.485], ["O", 0.4158, 0.8909, 0.3675], ["O", 0.3824, 0.9132, 0.6395], ["O", 0.6197, 0.4215, 0.7221], ["Mg", 0.7999, 0.7674, 0.5364], ["Mg", 0.6914, 0.0711, 0.7618], ["O", 0.0009, 0.6655, 0.3783], ["O", 0.5389, 0.8035, 0.586], ["Mg", 0.4224, 0.1071, 0.6153], ["Mg", 0.2233, 0.2073, 0.4635], ["O", 0.7198, 0.0294, 0.3291], ["O", 0.9205, 0.4058, 0.5714], ["O", 0.0274, 0.2131, 0.3299], ["Sc", 0.0599, 0.2492, 0.7377], ["Mg", 0.3461, 0.5277, 0.4546], ["O", 0.3241, 0.6577, 0.5077], ["Sc", 0.1215, 0.5304, 0.533], ["Mg", 0.1666, 0.8539, 0.624], ["Sc", 0.401, 0.82, 0.4453], ["O", 0.8979, 0.6245, 0.2768], ["Sc", 0.08, 0.514, 0.6531], ["O", 0.2437, 0.0185, 0.5774], ["O", 0.0736, 0.8822, 0.8448], ["O", 0.8631, 0.8478, 0.365], ["O", 0.4021, 0.1969, 0.6761], ["O", 0.5015, 0.5991, 0.6741], ["O", 0.3578, 0.7045, 0.2898], ["O", 0.9841, 0.298, 0.6664], ["Sc", 0.5409, 0.3241, 0.4161], ["O", 0.8818, 0.5133, 0.6553], ["Mg", 0.356, 0.7967, 0.5713], ["O", 0.9543, 0.8103, 0.5995], ["O", 0.2402, 0.8654, 0.4409], ["O", 0.9678, 0.9475, 0.2672], ["O", 0.2824, 0.7772, 0.8038], ["Sc", 0.8635, 0.4766, 0.3378], ["O", 0.2225, 0.6367, 0.706], ["O", 0.7635, 0.9224, 0.6792], ["Sc", 0.8201, 0.555, 0.7261], ["Sc", 0.2055, 0.707, 0.3477], ["O", 0.1263, 0.8799, 0.6955], ["O", 0.128, 0.2144, 0.5332], ["O", 0.2192, 0.4946, 0.6009], ["Mg", 0.7598, 0.4757, 0.2327], ["O", 0.0434, 0.3892, 0.4747], ["O", 0.591, 0.259, 0.5794], ["Sc", 0.9495, 0.8989, 0.6789], ["Mg", 0.8169, 0.2051, 0.2883], ["O", 0.1956, 0.8808, 0.32], ["Mg", 0.8788, 0.1018, 0.6414], ["O", 0.4471, 0.961, 0.5207], ["O", 0.5533, 0.6815, 0.3549], ["Sc", 0.9055, 0.5954, 0.5794], ["O", 0.9605, 0.26, 0.2331], ["O", 0.8865, 0.1841, 0.7814], ["Mg", 0.8611, 0.392, 0.4743], ["O", 0.4012, 0.2259, 0.3538], ["O", 0.7269, 0.0897, 0.5985], ["Sc", 0.8737, 0.3347, 0.8207], ["Sc", 0.0236, 0.7464, 0.4511], ["O", 0.8317, 0.7481, 0.7377], ["O", 0.5239, 0.8959, 0.733], ["O", 0.0479, 0.0906, 0.6339], ["O", 0.76, 0.3392, 0.2805], ["O", 0.8511, 0.9677, 0.5296], ["O", 0.9818, 0.597, 0.5007], ["O", 0.7161, 0.5802, 0.5645], ["Sc", 0.7614, 0.2836, 0.623], ["O", 0.2624, 0.339, 0.6925], ["Mg", 0.5427, 0.8461, 0.3294], ["O", 0.4961, 0.6488, 0.7793], ["Sc", 0.0594, 0.013, 0.5617], ["Sc", 0.9883, 0.8025, 0.314], ["O", 0.1457, 0.0604, 0.4001], ["O", 0.7528, 0.167, 0.4939], ["O", 0.6167, 0.959, 0.841], ["Sc", 0.6795, 0.654, 0.4007], ["Sc", 0.7134, 0.0982, 0.41], ["O", 0.0462, 0.0512, 0.7424], ["Sc", 0.6602, 0.9587, 0.5302], ["O", 0.6143, 0.902, 0.4506], ["Sc", 0.2025, 0.3057, 0.6132], ["Mg", 0.9473, 0.1924, 0.5035], ["Mg", 0.8916, 0.0134, 0.3235], ["Sc", 0.0437, 0.3415, 0.3937], ["O", 0.0471, 0.4864, 0.864], ["Mg", 0.4684, 0.7959, 0.803], ["Mg", 0.3117, 0.8507, 0.7218], ["Sc", 0.5403, 0.2148, 0.736], ["O", 0.6651, 0.4811, 0.3635], ["O", 0.5452, 0.1364, 0.4199], ["Mg", 0.2157, 0.2269, 0.3509], ["O", 0.6781, 0.3796, 0.4797], ["Mg", 0.472, 0.402, 0.6694], ["O", 0.5713, 0.4404, 0.2375], ["Sc", 0.2616, 0.9352, 0.8333], ["O", 0.6563, 0.1561, 0.689], ["O", 0.8429, 0.3228, 0.394], ["O", 0.918, 0.1229, 0.4272], ["Sc", 0.5817, 0.9418, 0.6557], ["Sc", 0.3378, 0.538, 0.7303], ["Mg", 0.6421, 0.7364, 0.7228], ["Mg", 0.2319, 0.0849, 0.7172], ["O", 0.7777, 0.2506, 0.8939], ["Mg", 0.124, 0.3651, 0.2777], ["Mg", 0.9671, 0.8881, 0.7896], ["Mg", 0.4415, 0.5994, 0.6021], ["Mg", 0.5963, 0.1205, 0.8683], ["O", 0.1636, 0.4251, 0.776], ["Mg", 0.3564, 0.5573, 0.3406], ["O", 0.2376, 0.3528, 0.4137], ["O", 0.4057, 0.0419, 0.8931], ["Mg", 0.4927, 0.3929, 0.3068], ["O", 0.2948, 0.6315, 0.4017], ["O", 0.1361, 0.6818, 0.5914], ["Sc", 0.5739, 0.1726, 0.5034], ["O", 0.3519, 0.0501, 0.7672], ["O", 0.6555, 0.2149, 0.7995], ["Mg", 0.1291, 0.5829, 0.7939], ["Sc", 0.9457, 0.9578, 0.4343], ["Sc", 0.5523, 0.4212, 0.531], ["O", 0.0828, 0.4879, 0.3284], ["O", 0.4113, 0.4055, 0.5892], ["O", 0.5204, 0.5091, 0.4601], ["O", 0.0764, 0.9381, 0.4909], ["O", 0.9282, 0.5041, 0.7719], ["H", 0.5106, 0.4455, 0.2112], ["H", 0.3389, 0.6941, 0.2522], ["H", 0.0023, 0.9844, 0.2323], ["H", 0.9405, 0.2978, 0.2019], ["H", 0.0364, 0.5332, 0.8945], ["H", 0.3794, 0.0629, 0.9269], ["H", 0.8303, 0.2794, 0.9264], ["H", 0.6874, 0.9536, 0.8616]]}, "structure_after_r2scan": {"lattice_angstrom": [[10.97, 0.0, 0.0], [-5.485, 9.5, 0.0], [0.0, 0.0, 25.053]], "sites_fractional": [["W", 0.2428, 0.6747, 0.0716], ["S", 0.9111, 0.3413, 0.0095], ["S", 0.91, 0.3428, 0.1337], ["W", 0.4094, 0.008, 0.072], ["S", 0.0774, 0.6756, 0.0083], ["S", 0.0764, 0.6752, 0.1342], ["W", 0.2428, 0.175, 0.0717], ["S", 0.9093, 0.8417, 0.0084], ["S", 0.9091, 0.8409, 0.1341], ["W", 0.4095, 0.5076, 0.0718], ["S", 0.0762, 0.1747, 0.009], ["S", 0.0763, 0.174, 0.1345], ["W", 0.5757, 0.8415, 0.0716], ["S", 0.2431, 0.508, 0.009], ["S", 0.2432, 0.5082, 0.1347], ["W", 0.5748, 0.3401, 0.0717], ["S", 0.2427, 0.0082, 0.0094], ["S", 0.2419, 0.0075, 0.1344], ["W", 0.7428, 0.6758, 0.0712], ["S", 0.4092, 0.3411, 0.0088], ["S", 0.4088, 0.3406, 0.1345], ["W", 0.9094, 0.0077, 0.0716], ["S", 0.5754, 0.6747, 0.0088], ["S", 0.5762, 0.6752, 0.1341], ["W", 0.7424, 0.1745, 0.0717], ["S", 0.4093, 0.8418, 0.009], ["S", 0.4093, 0.8412, 0.1344], ["W", 0.9115, 0.5093, 0.0708], ["S", 0.5757, 0.174, 0.0092], ["S", 0.5761, 0.1745, 0.1347], ["W", 0.0754, 0.8409, 0.0714], ["S", 0.7424, 0.5077, 0.0088], ["S", 0.7444, 0.5084, 0.1325], ["W", 0.0772, 0.3413, 0.0718], ["S", 0.7426, 0.0082, 0.0088], ["S", 0.7425, 0.0075, 0.1343], ["Mg", 0.2767, 0.0068, 0.5], ["O", 0.8399, 0.7753, 0.4554], ["O", 0.2946, 0.3715, 0.297], ["Sc", 0.3236, 0.0089, 0.3701], ["O", 0.3938, 0.2188, 0.487], ["O", 0.4122, 0.8841, 0.3693], ["O", 0.3681, 0.9185, 0.6406], ["O", 0.6065, 0.4268, 0.7205], ["Mg", 0.7886, 0.7779, 0.5316], ["Mg", 0.6733, 0.0756, 0.7611], ["O", 0.0017, 0.665, 0.3788], ["O", 0.522, 0.8071, 0.5879], ["Mg", 0.4108, 0.113, 0.6151], ["Mg", 0.2162, 0.2182, 0.4777], ["O", 0.6992, 0.0187, 0.3295], ["O", 0.9018, 0.4106, 0.5672], ["O", 0.0243, 0.1831, 0.3383], ["Sc", 0.034, 0.2431, 0.7334], ["Mg", 0.3429, 0.5261, 0.4516], ["O", 0.3144, 0.6565, 0.508], ["Sc", 0.1141, 0.5341, 0.5326], ["Mg", 0.1541, 0.8584, 0.6242], ["Sc", 0.3895, 0.816, 0.4466], ["O", 0.9059, 0.6373, 0.2805], ["Sc", 0.0677, 0.5188, 0.6533], ["O", 0.2331, 0.0189, 0.5746], ["O", 0.0631, 0.8865, 0.8449], ["O", 0.84, 0.8458, 0.3534], ["O", 0.3862, 0.201, 0.6756], ["O", 0.4811, 0.6003, 0.6752], ["O", 0.3561, 0.7012, 0.2866], ["O", 0.9632, 0.2931, 0.66], ["Sc", 0.5294, 0.3256, 0.4179], ["O", 0.87, 0.5167, 0.6543], ["Mg", 0.3419, 0.8022, 0.5725], ["O", 0.9497, 0.817, 0.5961], ["O", 0.236, 0.8735, 0.4413], ["O", 0.9732, 0.9496, 0.2577], ["O", 0.2695, 0.7833, 0.8034], ["Sc", 0.8438, 0.4846, 0.3395], ["O", 0.2082, 0.6402, 0.7071], ["O", 0.7527, 0.9272, 0.6745], ["Sc", 0.8056, 0.5615, 0.7244], ["Sc", 0.1981, 0.695, 0.3454], ["O", 0.1097, 0.8792, 0.6962], ["O", 0.11, 0.2266, 0.5397], ["O", 0.2054, 0.4989, 0.6021], ["Mg", 0.7585, 0.5082, 0.2365], ["O", 0.0263, 0.391, 0.4728], ["O", 0.5803, 0.2689, 0.5797], ["Sc", 0.9335, 0.9033, 0.6782], ["Mg", 0.7684, 0.2084, 0.3012], ["O", 0.2061, 0.8664, 0.311], ["Mg", 0.8644, 0.0921, 0.6266], ["O", 0.4384, 0.9645, 0.5209], ["O", 0.5321, 0.6566, 0.3504], ["Sc", 0.8973, 0.6051, 0.5783], ["O", 0.9089, 0.2022, 0.2503], ["O", 0.8671, 0.18, 0.7802], ["Mg", 0.8531, 0.3995, 0.4857], ["O", 0.4015, 0.2243, 0.3531], ["O", 0.7013, 0.0953, 0.5979], ["Sc", 0.8674, 0.34, 0.8176], ["Sc", 0.0232, 0.7612, 0.4478], ["O", 0.8135, 0.7519, 0.7374], ["O", 0.5156, 0.8941, 0.7332], ["O", 0.0431, 0.0923, 0.6349], ["O", 0.7332, 0.3516, 0.2774], ["O", 0.8376, 0.9783, 0.544], ["O", 0.9811, 0.6156, 0.5005], ["O", 0.7103, 0.5927, 0.5611], ["Sc", 0.7514, 0.2901, 0.625], ["O", 0.2442, 0.3385, 0.6947], ["Mg", 0.5309, 0.8306, 0.3303], ["O", 0.4745, 0.646, 0.7811], ["Sc", 0.0498, 0.0167, 0.5607], ["Sc", 0.0071, 0.8279, 0.3141], ["O", 0.1253, 0.0035, 0.3742], ["O", 0.7411, 0.1678, 0.4932], ["O", 0.6001, 0.9628, 0.8424], ["Sc", 0.6747, 0.6626, 0.3972], ["Sc", 0.6975, 0.0885, 0.4111], ["O", 0.0292, 0.0509, 0.7422], ["Sc", 0.642, 0.9589, 0.5321], ["O", 0.6028, 0.894, 0.4531], ["Sc", 0.1882, 0.3092, 0.6151], ["Mg", 0.9324, 0.1914, 0.5045], ["Mg", 0.8717, 0.0157, 0.3038], ["Sc", 0.0293, 0.3258, 0.3945], ["O", 0.035, 0.4989, 0.8632], ["Mg", 0.454, 0.7985, 0.8039], ["Mg", 0.297, 0.8542, 0.7213], ["Sc", 0.5252, 0.2216, 0.7365], ["O", 0.6633, 0.4848, 0.3653], ["O", 0.5339, 0.1348, 0.4217], ["Mg", 0.2146, 0.2133, 0.3524], ["O", 0.6725, 0.3834, 0.4789], ["Mg", 0.4573, 0.4059, 0.6694], ["O", 0.5778, 0.4924, 0.2391], ["Sc", 0.2518, 0.9417, 0.8333], ["O", 0.6372, 0.1598, 0.6898], ["O", 0.8277, 0.3002, 0.3764], ["O", 0.9027, 0.1205, 0.4313], ["Sc", 0.5695, 0.9484, 0.6559], ["Sc", 0.3174, 0.535, 0.732], ["Mg", 0.6221, 0.7422, 0.723], ["Mg", 0.2157, 0.088, 0.7163], ["O", 0.7739, 0.2594, 0.8935], ["Mg", 0.0984, 0.3263, 0.2819], ["Mg", 0.9553, 0.8883, 0.7888], ["Mg", 0.4261, 0.6032, 0.6024], ["Mg", 0.591, 0.1311, 0.8681], ["O", 0.1297, 0.4213, 0.7733], ["Mg", 0.3298, 0.5407, 0.3346], ["O", 0.2248, 0.3337, 0.4179], ["O", 0.3997, 0.0539, 0.8927], ["Mg", 0.4883, 0.3949, 0.3055], ["O", 0.2918, 0.6286, 0.4011], ["O", 0.1245, 0.6835, 0.5925], ["Sc", 0.5675, 0.1777, 0.5048], ["O", 0.3377, 0.055, 0.767], ["O", 0.6456, 0.2235, 0.7994], ["Mg", 0.1138, 0.5906, 0.791], ["Sc", 0.9518, 0.9748, 0.415], ["Sc", 0.5452, 0.426, 0.5323], ["O", 0.0999, 0.475, 0.3279], ["O", 0.3994, 0.4103, 0.5888], ["O", 0.5185, 0.5143, 0.4588], ["O", 0.0914, 0.001, 0.4809], ["O", 0.9114, 0.5091, 0.7706], ["H", 0.5494, 0.5602, 0.2308], ["H", 0.3264, 0.7029, 0.2508], ["H", 0.0391, 0.0068, 0.2307], ["H", 0.8837, 0.2125, 0.2145], ["H", 0.0089, 0.5517, 0.8864], ["H", 0.3702, 0.0876, 0.9226], ["H", 0.8402, 0.296, 0.9222], ["H", 0.6776, 0.9607, 0.8593]]}, "definitions": "The barrier for holes is the channel's valence edge less the insulator's, and that for electrons is the insulator's conduction edge less the channel's. By our own rule, the glass's valence edge passes over one filled level for every 20 anions, which in oxides usually puts it 0.2 to 0.7 eV under the highest, and with nitrogen can put it further. Its conduction edge passes over up to as many empty levels that are spread over fewer than ten atoms.", "run_times": ["r²SCAN and HSE06 on the channel in our DFT code, 2 runs (3 to 12 atoms): 22 to 28 s each on 16 vCPUs (AMD EPYC, Intel Xeon).", "melt, quench and vibrations of the glass with PET-MAD, 6 runs (117 atoms): 1,901 to 2,045 s each on 4 vCPUs (AMD EPYC).", "r²SCAN relaxation of the glass in our DFT code, 6 runs (117 atoms): 92 to 457 s each on 16 vCPUs (AMD EPYC, Intel Xeon).", "levels of the glass in our DFT code, once with HSE06 and twice with dielectric-dependent PBE0, 6 runs (117 atoms): 309 to 605 s each on 16 vCPUs (AMD EPYC, Intel Xeon).", "melt and quench of the film with PET-MAD, 16 runs (138 atoms): 1,009 to 2,768 s each on 4 vCPUs (AMD EPYC, Intel Xeon).", "relaxation of the sheet on the film with PET-MAD and D3, 16 runs (174 atoms): 418 to 771 s each on 4 vCPUs (AMD EPYC).", "r²SCAN+rVV10 relaxation of the stack in our DFT code, 16 runs (174 atoms): 67 to 212 s each on 16 vCPUs (AMD EPYC, Intel Xeon)."]}